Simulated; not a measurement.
{"formula": "Rb2PaSb2S6", "space_group": "C2/m", "property": "relaxed structure and formation energy", "method": {"name": "r²SCAN+rVV10", "program": "dft", "known_error": "On compounds of Pa to Cm in our tests, with or without rVV10, it missed over 50 measured formation enthalpies by 0.07 to 0.08 eV per atom and 147 volumes by 2.2% on average. Its competing phases and elements may have used any of our builds. Put on one zero, their energies agreed within 0.13 meV per atom in nine of ten, but about one magnetic run in fifty ended in another state."}, "notes": ["A learned potential took the relaxation's first steps, and DFT finished it. No distortion of lower symmetry was looked for, except any that an order of spins or orbitals brings, so the crystal may be unstable against one.", "The values with spin–orbit coupling rest on a further run, with no atom moved and the spins started along c. All the others leave it out. With Pa to Cm we haven't tested the coupling's effect on the formation energy against measurement, and it can differ much between functionals and between programs.", "The hull is built from a list of measured and predicted phases of these elements, in the same method. Most of those were relaxed by a learned potential and then loosely by DFT, which in a few left the potential's cell as it was.", "In our tests the cohesive energies of Th to Cm missed by up to 1 eV per atom.", "A label such as S1 counts that element's sites, in the structure's order.", "Our list of phases has no other structure of this formula, so none was compared.", "Few compounds of Pa have been made, so a missing competing phase is likelier than usual.", "A partly filled 5f shell has several states in r²SCAN, and a calculation can end in one that is up to 0.1 eV per atom above the lowest, with another gap and another ranking of the magnetic orders.", "The moments on protactinium are the spins alone, without the orbital moment, which opposes the spin and is usually as large or larger. The real moments on protactinium, and their order, may be quite different, or they may vanish.", "Protactinium has no stable isotope, so this crystal is radioactive.", "With spin–orbit coupling a gap in r²SCAN+rVV10 is usually too narrow, so it needn't be nearer the real one than the gap without.", "r²SCAN+rVV10 can choose the wrong magnetic order, or give one to a crystal that really has none."], "caution": "Some of these results are doubtful; see the notes after them.", "values": {"formation_energy_eV_per_atom": -1.106, "energy_above_hull_meV_per_atom": 84, "cohesive_energy_eV_per_atom": 4.07, "band_gap_eV": 0.71, "gap_is_direct": false, "least_direct_gap_eV": 0.74, "density_g_per_cm3": 4.25, "volume_Å3_per_atom": 29.76, "magnetic_order": "ferromagnetic", "kind_of_order_is_decided_in_this_method": false, "net_moment_μB_per_formula_unit": 1.0, "formation_energy_with_spin_orbit_eV_per_atom": -1.098, "band_gap_with_spin_orbit_eV": 0.49, "dimensions_of_bonding": 3, "is_polar": false, "nearest_neighbours_Å": {"Pa–S": 2.73, "Sb–S": 2.74, "Rb–S": 3.32}, "neighbours": {"Rb": "6 S (2 at 3.32, 2 at 3.33 and 2 at 3.35 Å)", "Pa": "6 S (2 at 2.73 and 4 at 2.75 Å) [PaS₆ octahedron, angles 86 to 94°]", "Sb": "6 S (2 at 2.74, 2 at 2.77 and 2 at 2.78 Å) [SbS₆ octahedron, angles 85 to 94°]", "S1": "1 Pa at 2.73 Å, 2 Sb at 2.78 Å and 2 Rb at 3.33 Å", "S2": "2 Sb at 2.74 and 2.77 Å, 1 Pa at 2.75 Å and 2 Rb at 3.32 and 3.35 Å"}, "lowest_mixture_of_other_formulas": [{"formula": "RbPaS3", "space_group": "Pm-3m", "share_of_atoms": 0.455, "formation_energy_eV_per_atom": -1.804, "structure_is_from": "OQMD"}, {"formula": "Rb2Sb4S7", "space_group": "C2/c", "share_of_atoms": 0.394, "formation_energy_eV_per_atom": -0.67, "structure_is_by_analogy": true}, {"formula": "RbSbS2", "space_group": "P-1", "share_of_atoms": 0.121, "formation_energy_eV_per_atom": -0.873, "structure_is_from": "the Materials Project"}, {"formula": "Sb", "share_of_atoms": 0.03}], "energy_above_that_mixture_meV_per_atom": 84}, "structure": {"cell": {"a": 6.98, "b": 12.123, "c": 8.098, "beta": 107.2}, "sites": [["Rb", "4g", 0, 0.1688, 0], ["Pa", "2c", 0, 0, 0.5], ["Sb", "4h", 0, 0.3322, 0.5], ["S", "4i", 0.2635, 0, 0.3085], ["S", "8j", 0.2297, 0.1667, 0.6906]], "relaxed_in": "r²SCAN+rVV10", "before_relaxation": {"source": "a calculated one from the Alexandria database", "space_group": "C2/m", "cell": {"a": 7.102, "b": 12.214, "c": 8.192, "beta": 107.46}, "sites": [["Rb", "4g", 0, 0.1708, 0], ["Pa", "2c", 0, 0, 0.5], ["Sb", "4h", 0, 0.3318, 0.5], ["S", "4i", 0.2554, 0, 0.3127], ["S", "8j", 0.2252, 0.1644, 0.6862]]}}, "notes_on_the_results": {"notes": ["The lowest orders that were compared lie within 1 meV per magnetic atom of each other, so in this method the crystal would order only below about 10 K, if at all, unless other pairs of spins couple more strongly.", "Through its 6 S, Pa shares edges with 6 Sb. Through its 6 S, Sb shares edges with 3 Pa and 3 Sb. That count leaves out Rb.", "The formation energy is relative to bcc Rb, tetragonal Pa, rhombohedral Sb and orthorhombic S₈.", "The magnetic order is undecided, since the lowest states are too close to rank with confidence.", "The band gap runs from the top of the valence bands at the zone-boundary point k = (0, 1, 0) in the majority spin to the bottom of the conduction bands at Γ in the other. The least direct gap within one spin lies at the zone-boundary point k = (0.5, 0.5, 0). r²SCAN puts the filled 5f levels of protactinium too high and the empty ones too low, so the real gap may be much wider than r²SCAN's. Here k is in the reciprocal axes of the conventional cell.", "Spin–orbit coupling changes the gap by at most a third, and on average narrows the direct gaps by under a third of the least one, so the bands are taken not to be inverted by it."]}, "run_times": {"relaxation_and_ground_state": ["The learned potential PET-MAD, first guess at the structure, which DFT may not use (11 atoms): 11 s on 4 vCPUs (AMD EPYC).", "r²SCAN+rVV10 single point, 6 runs (11 atoms): from 11 s (40 k-points, light settings) to 32 s (40 k-points, spin-polarised, light settings) on 4 vCPUs (Intel Xeon), summing to 2.4 min.", "r²SCAN+rVV10 single point, 9 runs (spin-polarised): from 13 s (22 atoms, 20 k-points, light settings) to 37 s (22 atoms, 80 k-points) on 16 vCPUs (Intel Xeon), summing to 3.0 min.", "r²SCAN+rVV10 relaxation (11 atoms, 63 k-points, spin-polarised, 7 steps): 21 s on 16 vCPUs (Intel Xeon).", "r²SCAN+rVV10 single point with band energies, 3 runs (11 atoms, spin-polarised): from 12 s (40 k-points, bands at 15 k-points) to 40 s (160 k-points, bands at 130 k-points) on 16 vCPUs (Intel Xeon), summing to 71 s.", "r²SCAN+rVV10+SOC single point with band energies, 2 runs (11 atoms, 40 k-points): 17 s (bands at 15 k-points) and 33 s (with a search for the band edges over many further k-points) on 16 vCPUs (Intel Xeon).", "Together these used 97 vCPU-minutes."]}}